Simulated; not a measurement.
{"formula": "NaInI4", "space_group": "P2_1/c", "property": "effective masses", "method": {"name": "r²SCAN+rVV10 without spin–orbit coupling or phonons, as the bare bands' conductivity masses, averaged over each edge's carriers at 300 K", "program": "The DFT code and BoltzTraP2 26.3.1", "known_error": "In our tests against HSE06 with spin–orbit coupling, r²SCAN's mean masses were 8% off for the electrons of 12 semiconductors and 13% off for the holes of nine, which were mostly too light."}, "notes": ["A carrier's mass is the harmonic mean over directions.", "The distance to the next band is the least at one k-point, among the states within 0.1 eV of the edge.", "Spin–orbit coupling on its heavy atoms can change the masses markedly.", "The remaining notes are on the crystal's structure and ground state.", "The gap of a halide in r²SCAN+rVV10 is typically 25 to 35% too narrow, by our tests.", "With spin–orbit coupling a gap in r²SCAN+rVV10 is usually too narrow, so it needn't be nearer the real one than the gap without."], "caution": "The crystal's structure or ground state is in some doubt; see the notes after the results.", "values": {"electron_mass_mₑ": 1.4, "electron_masses_by_direction_mₑ": {"normal to the bc plane": 0.77, "along b": 2.5, "along c": 2.5}, "electron_density_of_states_mass_mₑ": 1.4, "effective_density_of_conduction_states_at_300_K_per_cm3": 4e+19, "conduction_bottom_at": "Γ", "distance_to_the_next_conduction_band_eV": 0.0, "hole_mass_mₑ": 2.4, "hole_masses_by_direction_mₑ": {"along b": 1.0, "along c": 6.5, "normal to the bc plane": 8.0}, "hole_density_of_states_mass_mₑ": 3.1, "effective_density_of_valence_states_at_300_K_per_cm3": 1.3e+20, "valence_top_at": "Γ", "distance_to_the_next_valence_band_eV": 0.0}, "structure": {"cell": {"a": 8.474, "b": 7.546, "c": 15.389, "beta": 92.57}, "sites": [["Na", "4e", 0.1443, -0.001, 0.3718], ["In", "4e", 0.3021, 0.688, 0.0986], ["I", "4e", 0.0556, 0.6498, 0.6803], ["I", "4e", 0.1928, 0.1534, 0.5684], ["I", "4e", 0.3239, 0.6609, 0.4391], ["I", "4e", 0.4319, 0.2041, 0.2971]], "relaxed_in": "r²SCAN+rVV10", "starting_structure": "a measured one from the Crystallography Open Database"}, "ground_state": {"method": "r²SCAN+rVV10", "program": "dft", "energy_above_hull_meV_per_atom": 0, "magnetic_order": "none"}, "notes_on_the_results": {"notes": ["The remaining notes are on the crystal's structure and ground state.", "The ground state's band edges weren't searched for again with spin–orbit coupling, so its gap with that may be too wide."]}, "run_times": {"this_property": ["r²SCAN+rVV10 single point with band energies, 5 runs (24 atoms, 12 k-points): from 21 s (bands at 22 k-points) to 4.0 min (bands at 320 k-points) on 16 vCPUs (AMD EPYC), summing to 11 min.", "BoltzTraP2, band interpolation and Boltzmann transport (24 atoms, 13 bands, 398 irreducible k-points): 4 s on 4 vCPUs (AMD EPYC).", "Together these used 2.9 vCPU-hours."]}}